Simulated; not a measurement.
{"formula": "ZnIn2Ga2", "space_group": "P4/mbm", "property": "plasma frequency and Fermi velocity", "method": {"name": "r²SCAN", "program": "The DFT code and BoltzTraP2 26.3.1", "known_error": "In our tests on 28 metals, its plasma frequencies missed the measured ones by 13% in the median and were mostly too high, most of all in the magnets Fe and FeSn, at 1.7 and 2.6 times the measured."}, "notes": ["BoltzTraP2 interpolated the bands from 4275 irreducible k-points. The sums over the Fermi surface are at 300 K, without spin–orbit coupling. The plasma frequency is Drude's, unscreened. All electrons are taken to have one mean free path λ, which isn't calculated. Correlations that make electrons heavier are left out."], "values": {"plasma_frequency_eV": 7.99, "rms_fermi_velocity_1e5_m_per_s": 12.1, "resistivity_times_mean_free_path_1e-16_ohm_m2": 9.76, "lowest_plasma_frequency_eV": 7.77, "highest_plasma_frequency_eV": 8.42, "resistivity_times_mean_free_path_along_best_axis_1e-16_ohm_m2": 9.18, "resistivity_times_mean_free_path_along_worst_axis_1e-16_ohm_m2": 10.1}, "structure": {"cell": {"a": 6.641, "c": 4.843}, "sites": [["Zn", "2a", 0, 0, 0], ["In", "4h", 0.1772, 0.6772, 0.5], ["Ga", "4g", 0.362, 0.862, 0]], "relaxed_in": "r²SCAN", "starting_structure": "a calculated one from the Alexandria database"}, "ground_state": {"method": "r²SCAN", "program": "dft", "energy_above_hull_meV_per_atom": 110, "magnetic_order": "none"}, "notes_on_the_results": {"notes": ["The plasma frequency is 7.77 eV in the ab plane and 8.42 along c, with a root mean square of 7.99. On their own k-mesh, these sums have 0.36 states per eV and atom at the Fermi level.", "The resistivity times λ is 10.1 × 10⁻¹⁶ Ω m² in the ab plane and 9.18 along c, with a harmonic mean of 9.76."]}, "run_times": {"this_property": ["r²SCAN single point with band energies (10 atoms, 200 k-points, bands at 48 k-points): 17 s on 4 vCPUs (AMD EPYC).", "r²SCAN single point with band energies, 11 runs (10 atoms, 200 k-points): from 9 s (bands at 105 k-points) to 47 s (bands at 2,137 k-points) on 16 vCPUs (AMD EPYC), summing to 4.1 min.", "BoltzTraP2, band interpolation and Boltzmann transport, 5 runs (10 atoms, 8 bands): from 11 s (48 irreducible k-points) to 29 s (1,624 irreducible k-points) on 4 vCPUs (AMD EPYC), summing to 86 s.", "BoltzTraP2, band interpolation and Boltzmann transport (10 atoms, 8 bands, 4,275 irreducible k-points): 1.9 min on 32 vCPUs (AMD EPYC).", "Together these used 2.2 vCPU-hours."]}}